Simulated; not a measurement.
{"series": "the reactions of one N vacancy (at N101, a vacancy of N) in a stack of SiO₂ on the polar faces of GaN, by the reagent", "what_changes": "the reagent", "about": "These values are gathered from the members' own records, and the series may have further members that aren't given here. A pair of members is compared in the methods that have both. The methods disagree on it if two put it in opposite orders, each by more than any stated margin, and it's otherwise too close to tell if one is within that margin. Signs are counted likewise. A percentage is null where the mean size is within the margin. Agreement between methods doesn't show that they're right.", "quantities": [{"quantity": "the barrier from the start, in eV", "methods_and_checks": ["Plane-wave PAW DFT, with waves that fade out about a cutoff of 510 eV and end at 561, the one k-point (¼, ¼, ¼) and 0.01 eV of Gaussian smearing. A learned potential proposed each route, and r²SCAN and HSE06 each relaxed its ends and its elastic band, unless a member's note says otherwise. The other hybrids are single points on HSE06's path, and the other functionals on r²SCAN's. Each member has its own lowest route, so the partner atoms can differ, as well as what the series changes. A route has a start and an end. Each is this route's own local minimum, with the reactants or the products side by side, and their lowest form can lie well under it. Against 10 measured activation energies of H₂'s reaction with dangling bonds and of the H's loss, with zero-point terms, HSE06 was 0.35 eV off on average (16% of their size). That missed our marks, but beat predicting no change between like cases. The others' mean misses were: HISS 0.36 eV (17%), r²SCAN 0.39 eV (18%). At the Si and Ge of a channel, its barriers counted from H₂ in the gas were on average 0.33 eV too low (21%), and its energies to free an H atom 0.48 eV too high (18%). Some of the measured barriers count from H₂ dissolved in the oxide, which could move that first error by 0.1 eV (6%) either way. Those are all in Si, SiGe, SiC or SiO₂, and no other material's, passivant's or step's energy was checked."], "members": [{"member": "H that leaves", "note": "The step is H in the N vacancy → the vacancy + H on a nearby anion, in a cell of charge +2. The two paths differ in whether Ga115–H267 and Ga118–H267 change, so some of the functionals' spread may come from that.", "HSE06": 2.23, "HISS": 2.5, "r²SCAN": 2.19}, {"member": "H₂", "note": "The step is the N vacancy + H₂ → 2 H on its cations, in a cell of charge +1. In HSE06 and r²SCAN the start's H₂ is stretched, so it is bound to the site and not free. In r²SCAN another route's end, with the products placed otherwise, lies 0.10 eV under this one's, so the barrier from there is that much higher.", "HSE06": 0.1, "HISS": 0.13, "r²SCAN": 0.05}], "agreement": {"margin": 0.05, "all methods": {"on_each_member's_sign": {"agree": 1, "disagree": 0, "too_close_to_tell": 1}, "on_each_pair's_order": {"agree": 1, "disagree": 0}}, "HISS against HSE06": {"on_each_member's_sign": {"agree": 2, "disagree": 0}, "on_each_pair's_order": {"agree": 1, "disagree": 0}, "mean_difference": 0.15, "mean_absolute_difference_as_percent_of_the_mean_size": 12.9, "mean_absolute_difference_in_changes_between_members_as_percent_of_their_mean_size": 11.3}, "r²SCAN against HSE06": {"on_each_member's_sign": {"agree": 1, "disagree": 0, "too_close_to_tell": 1}, "on_each_pair's_order": {"agree": 1, "disagree": 0}, "mean_difference": -0.045, "mean_absolute_difference_as_percent_of_the_mean_size": 3.9, "mean_absolute_difference_in_changes_between_members_as_percent_of_their_mean_size": 0.5}}}, {"quantity": "the reverse barrier, in eV", "methods_and_checks": ["Plane-wave PAW DFT, with waves that fade out about a cutoff of 510 eV and end at 561, the one k-point (¼, ¼, ¼) and 0.01 eV of Gaussian smearing. A learned potential proposed each route, and r²SCAN and HSE06 each relaxed its ends and its elastic band, unless a member's note says otherwise. The other hybrids are single points on HSE06's path, and the other functionals on r²SCAN's. Each member has its own lowest route, so the partner atoms can differ, as well as what the series changes. A route has a start and an end. Each is this route's own local minimum, with the reactants or the products side by side, and their lowest form can lie well under it. Against 10 measured activation energies of H₂'s reaction with dangling bonds and of the H's loss, with zero-point terms, HSE06 was 0.35 eV off on average (16% of their size). That missed our marks, but beat predicting no change between like cases. The others' mean misses were: HISS 0.36 eV (17%), r²SCAN 0.39 eV (18%). At the Si and Ge of a channel, its barriers counted from H₂ in the gas were on average 0.33 eV too low (21%), and its energies to free an H atom 0.48 eV too high (18%). Some of the measured barriers count from H₂ dissolved in the oxide, which could move that first error by 0.1 eV (6%) either way. Those are all in Si, SiGe, SiC or SiO₂, and no other material's, passivant's or step's energy was checked."], "members": [{"member": "H that leaves", "note": "The step is H in the N vacancy → the vacancy + H on a nearby anion, in a cell of charge +2. The two paths differ in whether Ga115–H267 and Ga118–H267 change, so some of the functionals' spread may come from that.", "HSE06": 1.33, "HISS": 1.51, "r²SCAN": 1.28}, {"member": "H₂", "note": "The step is the N vacancy + H₂ → 2 H on its cations, in a cell of charge +1. In HSE06 and r²SCAN the start's H₂ is stretched, so it is bound to the site and not free. In r²SCAN another route's end, with the products placed otherwise, lies 0.10 eV under this one's, so the barrier from there is that much higher.", "HSE06": 1.93, "HISS": 2.22, "r²SCAN": 1.92}], "agreement": {"margin": 0.05, "all methods": {"on_each_member's_sign": {"agree": 2, "disagree": 0}, "on_each_pair's_order": {"agree": 1, "disagree": 0}}, "HISS against HSE06": {"on_each_member's_sign": {"agree": 2, "disagree": 0}, "on_each_pair's_order": {"agree": 1, "disagree": 0}, "mean_difference": 0.235, "mean_absolute_difference_as_percent_of_the_mean_size": 14.4, "mean_absolute_difference_in_changes_between_members_as_percent_of_their_mean_size": 18.3}, "r²SCAN against HSE06": {"on_each_member's_sign": {"agree": 2, "disagree": 0}, "on_each_pair's_order": {"agree": 1, "disagree": 0}, "mean_difference": -0.03, "mean_absolute_difference_as_percent_of_the_mean_size": 1.8, "mean_absolute_difference_in_changes_between_members_as_percent_of_their_mean_size": 6.7}}}, {"quantity": "the reaction energy, in eV", "methods_and_checks": ["Plane-wave PAW DFT, with waves that fade out about a cutoff of 510 eV and end at 561, the one k-point (¼, ¼, ¼) and 0.01 eV of Gaussian smearing. A learned potential proposed each route, and r²SCAN and HSE06 each relaxed its ends and its elastic band, unless a member's note says otherwise. The other hybrids are single points on HSE06's path, and the other functionals on r²SCAN's. Each member has its own lowest route, so the partner atoms can differ, as well as what the series changes. A route has a start and an end. Each is this route's own local minimum, with the reactants or the products side by side, and their lowest form can lie well under it. Against 10 measured activation energies of H₂'s reaction with dangling bonds and of the H's loss, with zero-point terms, HSE06 was 0.35 eV off on average (16% of their size). That missed our marks, but beat predicting no change between like cases. The others' mean misses were: HISS 0.36 eV (17%), r²SCAN 0.39 eV (18%). At the Si and Ge of a channel, its barriers counted from H₂ in the gas were on average 0.33 eV too low (21%), and its energies to free an H atom 0.48 eV too high (18%). Some of the measured barriers count from H₂ dissolved in the oxide, which could move that first error by 0.1 eV (6%) either way. Those are all in Si, SiGe, SiC or SiO₂, and no other material's, passivant's or step's energy was checked."], "members": [{"member": "H that leaves", "note": "The step is H in the N vacancy → the vacancy + H on a nearby anion, in a cell of charge +2. The two paths differ in whether Ga115–H267 and Ga118–H267 change, so some of the functionals' spread may come from that.", "HSE06": 0.89, "HISS": 0.99, "r²SCAN": 0.91}, {"member": "H₂", "note": "The step is the N vacancy + H₂ → 2 H on its cations, in a cell of charge +1. In HSE06 and r²SCAN the start's H₂ is stretched, so it is bound to the site and not free. In r²SCAN another route's end, with the products placed otherwise, lies 0.10 eV under this one's, so the barrier from there is that much higher.", "HSE06": -1.83, "HISS": -2.1, "r²SCAN": -1.87}], "agreement": {"margin": 0.05, "all methods": {"on_each_member's_sign": {"agree": 2, "disagree": 0}, "on_each_pair's_order": {"agree": 1, "disagree": 0}}, "HISS against HSE06": {"on_each_member's_sign": {"agree": 2, "disagree": 0}, "on_each_pair's_order": {"agree": 1, "disagree": 0}, "mean_difference": -0.085, "mean_absolute_difference_as_percent_of_the_mean_size": 13.6, "mean_absolute_difference_in_changes_between_members_as_percent_of_their_mean_size": 13.6}, "r²SCAN against HSE06": {"on_each_member's_sign": {"agree": 2, "disagree": 0}, "on_each_pair's_order": {"agree": 1, "disagree": 0}, "mean_difference": -0.01, "mean_absolute_difference_as_percent_of_the_mean_size": 2.2, "mean_absolute_difference_in_changes_between_members_as_percent_of_their_mean_size": 2.2}}}]}